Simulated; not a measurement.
{"formula": "CsMgF3", "space_group": "Pm-3m", "property": "lattice thermal conductivity", "of": {"temperature_K": 600}, "method": {"name": "the phonons' Boltzmann equation with three-phonon, four-phonon and isotope scattering, and wave-like tunnelling between branches, on forces from r²SCAN", "program": "The DFT code, phono3py 4.13 and FourPhonon 1.3, with our own scripts for the force constants", "known_error": "In our tests near 300 K, some in PBEsol, crystals that were too anharmonic for this method or had imaginary modes came out at 0.3 to 4 times the measured value."}, "notes": ["The crystal is taken as perfectly ordered, and any mixing of its elements on one kind of site, as in a solid solution, would usually lower the conductivity, and greatly if their masses differ widely.", "Wavevectors q are in the reciprocal axes of the conventional cell.", "The remaining notes are on the crystal's structure and ground state.", "A real form can lie above another if it is made at high pressure or temperature. DFT can also misrank two forms, as r²SCAN puts rutile above anatase, and hcp Co above bcc.", "The gap of a halide in r²SCAN is typically 25 to 35% too narrow, by our tests."], "caution": "Some of these results are doubtful; see the notes after them.", "structure": {"cell": {"a": 4.193}, "sites": [["Cs", "1a", 0, 0, 0], ["Mg", "1b", 0.5, 0.5, 0.5], ["F", "3c", 0, 0.5, 0.5]], "relaxed_in": "r²SCAN", "starting_structure": "a calculated one from the Materials Project"}, "values": {"conductivity_W_per_m_K": null}, "ground_state": {"method": "r²SCAN", "program": "dft", "energy_above_hull_meV_per_atom": 48, "magnetic_order": "none"}, "notes_on_the_results": {"notes": ["The conductivity isn't settled, since at 600 K the calculated widths of its phonons are on average 11.9% of their frequencies, and we trust this perturbation theory only up to 8%. Without four-phonon scattering, whose calculated rates are unsure once they are so high, the mean width would be 7.9%. The fitted force constants give no imaginary phonon.", "The solution itself came to 1.93 W/(m K), as a mean over directions. That and the figures below may be far off, and count as no values. In our tests, crystals that were too anharmonic mostly came out at 0.4 to 0.9 times their measured conductivities, but CuI at 4 times. The force constants were fitted to the forces in 74 randomly displaced supercells, with Born charges found by perturbation theory with r²SCAN.", "The heat capacity is 2.73 MJ/(m³ K). In displacements as large as classical thermal motion's, the cubic forces are 27% of the harmonic ones. The strongest bonds set that figure, which says little of a loosely held atom. Over all the modes, most of which carry little heat, the phonons' widths are on average 11.9% of their frequencies, and would be 7.9% without four-phonon scattering. Four-phonon collisions make 15% of the scattering of those that carry the heat.", "Half of the heat is carried by phonons below 67 cm⁻¹, and nine tenths below 264, in a spectrum that reaches 436 and whose widest gap runs from 119 to 158. Half is carried by free paths of over 7.9 nm, in modes that hold 1.2% of the heat capacity. Half is carried by phonons that are faster than 2.7 km/s, and half by those that live longer than 3.0 ps. These medians follow whichever modes still carry the heat, so more scattering can raise them.", "By frequency, in steps of 50 cm⁻¹ from zero, the shares of the heat are 33, 40, 2, 5, 8, 5 and 4%, with 2% above 350. By branch, counted from the lowest at each wavevector, the first 6 carry 19, 34, 23, 2, 2 and 3%, and the other 9 together 17%.", "These are the 8 modes with the largest shares of the heat on this mesh of 2,197 wavevectors, each with its number of equivalent wavevectors, its frequency, speed and lifetime, and their joint share: branch 2 at q = (1/13, 0, 0), ×6, 21 cm⁻¹, 3.3 km/s, 26 ps, 5.3%; branch 1 at q = (1/13, 0, 0), ×6, 21 cm⁻¹, 3.3 km/s, 26 ps, 5.3%; branch 2 at q = (1/13, 1/13, 0), ×12, 29 cm⁻¹, 3.2 km/s, 16 ps, 5.2%; branch 3 at q = (1/13, 1/13, 0), ×12, 45 cm⁻¹, 4.9 km/s, 5.7 ps, 4.4%; branch 2 at q = (2/13, 1/13, 0), ×24, 45 cm⁻¹, 3.0 km/s, 7.8 ps, 3.5%; branch 3 at q = (2/13, 1/13, 1/13), ×24, 74 cm⁻¹, 4.1 km/s, 3.4 ps, 2.8%; branch 3 at q = (1/13, 1/13, 1/13), ×8, 56 cm⁻¹, 4.9 km/s, 6.3 ps, 2.8%; branch 3 at q = (2/13, 1/13, 0), ×24, 67 cm⁻¹, 4.3 km/s, 3.0 ps, 2.8%. The modes nearest Γ also stand for the longer waves that the mesh misses, so their shares, and those of the lowest frequencies, depend on the mesh.", "It would be 19% higher without four-phonon scattering, the same with one isotope of each element, and 1% lower by relaxation times, which treat every collision as resisting the flow. Tunnelling between modes gives 21% of it, or 0.40 W/(m K), which is left out of the shares of the heat above. Our own correction for the longest sound waves, which phono3py's mesh samples poorly, gives 8% of the conductivity. In grains of 100 nm, whose walls scatter every phonon, it is 1.70 W/(m K), or 88% as much. That includes 0.40 W/(m K) of tunnelling, which was calculated again with the walls' scattering added to the modes' widths. Of the heat in those grains, tunnelling aside, half is carried below 74 cm⁻¹ and nine tenths below 280, and the lowest three branches carry 72%. Tunnelling isn't calculated again for the mean values without four-phonon scattering and with one isotope of each element, but is held at 0.40 W/(m K).", "By the fitted force constants, the lowest optical mode at Γ is 158 cm⁻¹, with 44% of its kinetic energy on F, 37% on Cs and 19% on Mg; and the lowest mode of the waves that double the cell, at M, is 87 cm⁻¹, with 89% of its kinetic energy on Cs. A mode can be low because its atoms are heavy, so these shares needn't show which atom is held most loosely.", "At 600 K its phonons are strongly damped. Heat then also shifts their frequencies, which is left out, and can change the value by a third or more.", "A separate calculation of its harmonic spectrum, by frozen waves, found no imaginary mode at its own wavevectors.", "The remaining notes are on the crystal's structure and ground state.", "Another structure of this formula, one from Alexandria in space group R-3m, lies 47 meV per atom below the crystal."]}, "run_times": {"this_property": ["Drawing of randomly displaced supercells: 1 s on 4 vCPUs (AMD EPYC).", "r²SCAN single point, 78 runs: from 4 s (20 atoms, 2×2×2 k-mesh) to 17 s (30 atoms, 18 k-points) on 4 vCPUs (AMD EPYC), summing to 11 min.", "r²SCAN DFPT permittivity and Born charges with their ground state (5 atoms, 128 k-points, further k-points of its own for the field's response): 6 s on 4 vCPUs (AMD EPYC).", "phono3py and FourPhonon, phonon Boltzmann transport with three-phonon scattering and randomly sampled four-phonon processes, after a fit of force constants to given forces (5 atoms, 2,197 three-phonon q-points): 77 s on 16 vCPUs (AMD EPYC).", "Together these used 63 vCPU-minutes."]}}